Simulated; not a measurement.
{"formula": "ZrRh5In4", "space_group": "P4/mmm", "property": "plasma frequency and Fermi velocity", "method": {"name": "r²SCAN", "program": "The DFT code and BoltzTraP2 26.3.1", "known_error": "In our tests on 28 metals, its plasma frequencies missed the measured ones by 13% in the median and were mostly too high, most of all in the magnets Fe and FeSn, at 1.7 and 2.6 times the measured."}, "notes": ["BoltzTraP2 interpolated the bands from 14309 irreducible k-points. The sums over the Fermi surface are at 300 K, without spin–orbit coupling. The plasma frequency is Drude's, unscreened. All electrons are taken to have one mean free path λ, which isn't calculated. Correlations that make electrons heavier are left out."], "values": {"plasma_frequency_eV": 3.62, "rms_fermi_velocity_1e5_m_per_s": 4.03, "resistivity_times_mean_free_path_1e-16_ohm_m2": 16.7, "lowest_plasma_frequency_eV": 2.62, "highest_plasma_frequency_eV": 4.03, "resistivity_times_mean_free_path_along_best_axis_1e-16_ohm_m2": 12.8, "resistivity_times_mean_free_path_along_worst_axis_1e-16_ohm_m2": 43.2}, "structure": {"cell": {"a": 3.274, "c": 15.609}, "sites": [["Zr", "1a", 0, 0, 0], ["Rh", "1d", 0.5, 0.5, 0.5], ["Rh", "2h", 0.5, 0.5, 0.0978], ["Rh", "2h", 0.5, 0.5, 0.3003], ["In", "2g", 0, 0, 0.2022], ["In", "2g", 0, 0, 0.4003]], "relaxed_in": "r²SCAN", "starting_structure": "a calculated one from the Alexandria database"}, "ground_state": {"method": "r²SCAN", "program": "dft", "energy_above_hull_meV_per_atom": 44, "magnetic_order": "none"}, "notes_on_the_results": {"notes": ["The plasma frequency is 4.03 eV in the ab plane and 2.62 along c, with a root mean square of 3.62. On their own k-mesh, these sums have 0.52 states per eV and atom at the Fermi level.", "The resistivity times λ is 12.8 × 10⁻¹⁶ Ω m² in the ab plane and 43.2 along c, with a harmonic mean of 16.7."]}, "run_times": {"this_property": ["r²SCAN single point with band energies (10 atoms, 288 k-points, bands at 56 k-points): 19 s on 4 vCPUs (AMD EPYC).", "r²SCAN single point with band energies, 28 runs (10 atoms, 288 k-points): from 10 s (bands at 128 k-points) to 46 s (bands at 320 k-points) on 16 vCPUs, summing to 13 min.", "BoltzTraP2, band interpolation and Boltzmann transport, 5 runs (10 atoms, 8 bands): from 5 s (56 irreducible k-points) to 31 s (1,965 irreducible k-points) on 4 vCPUs (AMD EPYC), summing to 55 s.", "BoltzTraP2, band interpolation and Boltzmann transport, 2 runs (10 atoms, 8 bands): 3.1 min (5,340 irreducible k-points) and 18 min (14,309 irreducible k-points) on 32 vCPUs.", "Together these used 15 vCPU-hours."]}}